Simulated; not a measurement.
{"formula": "LaRh3Pt2", "space_group": "P6/mmm", "property": "Bader charges", "method": {"name": "r²SCAN, with Bader's analysis of the density", "program": "our DFT code", "known_error": "In our tests on over 100 crystals, our DFT code's and VASP's mean charges of an element differed by 0.01 e in the median, and by about 0.3 e at most, in perchlorates, where our DFT code's match a calculation with all the electrons."}, "notes": ["A Bader charge is not an oxidation state: in a salt it's usually smaller, and in an alloy it also counts how the atoms share the space.", "Our own script averages the atoms' charges, and gives any maximum of the density on a bond between two like atoms of a non-metal or metalloid to those atoms.", "Electrons between the atoms, as in an electride, count as an atom's unless the density has a maximum there.", "The values leave out spin–orbit coupling."], "structure": {"cell": {"a": 5.343, "c": 4.337}, "sites": [["La", "1a", 0, 0, 0], ["Rh", "3g", 0.5, 0, 0.5], ["Pt", "2c", "1/3", "2/3", 0]], "relaxed_in": "r²SCAN", "starting_structure": "a calculated one from the Alexandria database"}, "values": {"mean_charges_e": {"La": 1.71, "Rh": -0.18, "Pt": -0.59}, "mean_basin_volumes_Å3": {"La": 19.7, "Rh": 17.0, "Pt": 18.2}}, "ground_state": {"method": "r²SCAN", "program": "our DFT code", "energy_above_hull_meV_per_atom": 33, "magnetic_order": "none"}, "run_times": {"this_property": ["Our DFT code, r²SCAN single point with Bader charges (6 atoms, 972 k-points): 17 s on 4 vCPUs (AMD EPYC)."]}}